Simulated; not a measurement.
{"formula": "Ti5Zn2", "space_group": "C2/m", "property": "plasma frequency and Fermi velocity", "method": {"name": "r²SCAN", "program": "The DFT code and BoltzTraP2 26.3.1", "known_error": "In our tests on 28 metals, its plasma frequencies missed the measured ones by 13% in the median and were mostly too high, most of all in the magnets Fe and FeSn, at 1.7 and 2.6 times the measured."}, "notes": ["BoltzTraP2 interpolated the bands from 10082 irreducible k-points. The sums over the Fermi surface are at 300 K, without spin–orbit coupling, averaged over magnetic domains. The plasma frequency is Drude's, unscreened. All electrons are taken to have one mean free path λ, which isn't calculated. Correlations that make electrons heavier are left out.", "These are the figures of the magnetic order that is given, and can change much with that order."], "caution": "The crystal's structure or ground state is in some doubt; see the notes after the results.", "structure": {"cell": {"a": 10.985, "b": 3, "c": 7.122, "beta": 103.42}, "sites": [["Ti", "2a", 0, 0, 0], ["Ti", "4i", 0.1385, 0, 0.44], ["Ti", "4i", 0.279, 0, 0.8426], ["Zn", "4i", 0.4319, 0, 0.2696]], "relaxed_in": "r²SCAN", "starting_structure": "a calculated one from the Alexandria database"}, "values": {"plasma_frequency_eV": 1.99, "rms_fermi_velocity_1e5_m_per_s": 1.75, "resistivity_times_mean_free_path_1e-16_ohm_m2": 23.3, "lowest_plasma_frequency_eV": 1.67, "highest_plasma_frequency_eV": 2.31, "resistivity_times_mean_free_path_along_best_axis_1e-16_ohm_m2": 18.1, "resistivity_times_mean_free_path_along_worst_axis_1e-16_ohm_m2": 32.9, "spin_polarisation_of_current_percent": 13}, "ground_state": {"method": "r²SCAN", "program": "dft", "energy_above_hull_meV_per_atom": 48, "magnetic_order": "ferrimagnetic", "kind_of_order_is_decided_in_this_method": false}, "notes_on_the_results": {"notes": ["The plasma frequency is 2.31 eV along b, 1.93 at 4° from the normal to the ab plane and 1.67 at 4° from a, with a root mean square of 1.99.", "The resistivity times λ is 18.1 × 10⁻¹⁶ Ω m² along b, 23.3 at 5° from the normal to the ab plane and 32.9 at 5° from a, with a harmonic mean of 23.3.", "The mean plasma frequency is 1.49 eV for the majority spin and 1.31 eV for the minority spin, which add in squares. In these sums the two spins have 0.39 and 0.42 states per eV and atom, with root-mean-square velocities of 1.89 and 1.60 × 10⁵ m/s. With one relaxation time, the current's spin polarisation is 13%, in favour of the majority spin.", "The remaining notes are on the crystal's structure and ground state.", "The magnetic order is undecided, since the lowest states are too close to rank with confidence. DFT often gives a metal weak moments that the real one lacks, so this one's may not be real.", "In its magnetic order, a distortion strains the crystal by up to 0.5% and shifts atoms by up to 0.01 Å, which is averaged out in the structure that is given."]}, "run_times": {"this_property": ["r²SCAN single point with band energies, 29 runs (14 atoms, 480 k-points, spin-polarised): from 78 s (bands at 617 k-points) to 2.9 min (bands at 673 k-points) on 16 vCPUs, summing to 59 min.", "BoltzTraP2, band interpolation and Boltzmann transport, 3 runs (14 atoms): from 6 s (21 bands, 170 irreducible k-points) to 11 s (22 bands, 1,276 irreducible k-points) on 4 vCPUs (AMD EPYC), summing to 24 s.", "BoltzTraP2, band interpolation and Boltzmann transport, 2 runs (14 atoms, 22 bands): 33 s (3,700 irreducible k-points) and 6.0 min (10,082 irreducible k-points) on 32 vCPUs.", "Together these used 19 vCPU-hours."]}}